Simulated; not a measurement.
{"formula": "CaPtSi3", "space_group": "I4mm", "property": "electron–phonon coupling and superconductivity", "method": {"name": "Harmonic phonons and their coupling to the electrons by linear response in PBEsol, with spin–orbit coupling, and then the isotropic Eliashberg equations, with an assumed μ* of 0.13, the conventional value (arXiv:cond-mat/9604124), which we take at the phonons' root mean square energy", "program": "dft", "known_error": "In our tests on 11 heavy superconductors it gave 0.4 to 3.4 times the measured transition temperatures, and typically 0.8 times."}, "notes": ["The mesh of phonons stands for a supercell 12 Å wide. The electrons' smearing of 0.4 eV, with which the phonons were calculated, can hide a weak charge-density wave. For the sums over the Fermi surface, the phonons and their coupling were interpolated onto a much denser mesh.", "Our own script gets the gap at 0 K, which is Δ and not 2Δ, from the isotropic transition by Mitrović's fit, the coherence length from that gap, and the penetration depth from λ and the plasma energy, as means over directions for a crystal without defects.", "It's in PBEsol since we don't run r²SCAN's linear response with spin–orbit coupling."], "caution": "Some of these results are doubtful; see the notes after them.", "structure": {"cell": {"a": 4.224, "c": 9.851}, "sites": [["Ca", "2a", 0, 0, 0], ["Pt", "2a", 0, 0, 0.358], ["Si", "2a", 0, 0, 0.5994], ["Si", "4b", 0, 0.5, 0.2407]], "relaxed_in": "r²SCAN", "starting_structure": "a calculated one from the Materials Project"}, "values": {"electron_phonon_coupling_lambda": 0.44, "lambda_by_the_element_that_moves": {"Ca": 0.07, "Pt": 0.11, "Si": 0.25}, "three_lowest_branches_share_of_lambda_percent": 28, "most_strongly_coupled_share_of_the_zone_that_gives_half_of_lambda_percent": 40, "superconducting_temperature_K": 0.64, "superconducting_temperature_at_other_mu_star_K": {"0.10": 1.3, "0.16": 0.26}, "superconducting_temperature_anisotropic_K": 0.67, "superconducting_temperature_by_mcmillans_formula_K": 0.8, "superconducting_temperature_by_allen_and_dynes_formula_K": 0.81, "superconducting_gap_meV": 0.098, "london_penetration_depth_nm": 53, "coherence_length_nm": 1000, "sommerfeld_coefficient_with_phonon_enhancement_mJ_per_K2_per_mol_of_formula_units": 4.7, "states_of_both_spins_at_fermi_level_per_eV_per_atom": 0.28, "plasma_energy_eV": 4.5, "root_mean_square_fermi_speed_1e6_m_per_s": 0.69, "coupling_weighted_logarithmic_mean_phonon_energy_meV": 20, "coupling_weighted_root_mean_square_phonon_energy_meV": 27, "lambda_times_mean_square_phonon_energy_meV2": 320, "phonon_energy_below_which_half_of_lambda_lies_meV": 20, "highest_phonon_energy_meV": 52}, "measured": ["The measured superconducting critical temperature is 2.3 K, from the heat capacity's onset, on a polycrystal with impurity phases (Eguchi et al., arXiv:1006.4807, 2010)."], "ground_state": {"method": "r²SCAN", "program": "dft", "energy_above_hull_meV_per_atom": 12, "magnetic_order": "none"}, "notes_on_the_results": {"notes": ["The values aren't for the structure given, but for the one to which it relaxes again in PBEsol without spin–orbit coupling, where its volume is 1.2% smaller.", "The anisotropic transition temperature is from equations that let the gap vary over the Fermi surface, and follow the density of states away from the Fermi level. At a quarter of that temperature, the middle 90% of the states at the Fermi level have gaps of 0.089 to 0.117 meV, a spread of 28% of their mean. With a transition under 1 K, that spread is unsure, and isn't among the values.", "With an eighth of the points on the mesh for the Fermi surface, λ comes out within 1%, and the transition within 0.1 K. The full mesh's density of states is within 3% of the converged one. The phonons' own mesh wasn't refined. At q = (0.5, 0, 0.5) in the reciprocal axes of the cell that is given, where a distortion would double the primitive cell, the phonons are merely interpolated, so an instability there could be missed."]}, "run_times": {"this_property": ["PBEsol single point, 2 runs (5 atoms): 4 s (128 k-points) and 8 s (1,125 k-points) on 4 vCPUs (Intel Xeon).", "PBEsol relaxation (5 atoms, 512 k-points, 5 steps): 11 s on 4 vCPUs (Intel Xeon).", "PBEsol+SOC DFPT electron–phonon coupling with its ground state, Boltzmann resistivity and Eliashberg equations (5 atoms, 432 k-points, 16-point q-mesh, 8,192-point fine k- and q-mesh): 73 min on 60 vCPUs (Intel Xeon).", "Together these used 73 vCPU-hours."]}}